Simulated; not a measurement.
{"formula": "Sc5Co2RhIn2", "space_group": "P4/mbm", "property": "magnetic ground state among collinear orders", "method": {"name": "r²SCAN", "program": "dft", "known_error": "On metals of V to Ni other than oxides and halides in our tests, it told rightly whether a magnet has a net moment or is an antiferromagnet in 82 of 96, made strong magnets' net moments 14% too large on average, and gave moments to 13 of 22 that have no magnetic order. Its competing phases and elements may have used any of our builds. Put on one zero, their energies agreed within 0.13 meV per atom in nine of ten, but about one magnetic run in fifty ended in another state."}, "notes": ["The moments are spins alone, and a site's is that within a sphere whose radius is about 0.4 of its atom's shortest bond.", "A label such as Sc1 counts that element's sites, in the structure's order.", "r²SCAN puts the magnetic metals Cr, Fe and Co too low in energy beside many of their compounds, so one that has been made can seem unstable, most of all where that element is among its competing phases.", "Plain r²SCAN's moments in the antiferromagnetic metals that we tested were about right where the measured ones are large, but 1 to 2 μB too high where those are about 2 μB or less. Plain r²SCAN also gives moments, small or large, to many metals that have no magnetic order."], "caution": "Some of these results are doubtful; see the notes after them.", "structure": {"cell": {"a": 10.841, "c": 3.203}, "sites": [["Sc", "2c", 0, 0.5, 0.5], ["Sc", "8j", 0.0694, 0.1995, 0.5], ["Co", "4g", 0.3672, 0.8672, 0], ["Rh", "2a", 0, 0, 0], ["In", "4g", 0.1742, 0.6742, 0]], "relaxed_in": "r²SCAN", "starting_structure": "a calculated one from the Alexandria database"}, "values": {"magnetic_order": "antiferromagnetic", "kind_of_order_is_decided_in_this_method": false, "net_moment_μB_per_formula_unit": 0.0, "site_moments_μB": {"Sc1": [0.11, -0.11], "Sc2": [0.1, -0.1], "Co": [0.74, -0.74]}, "list_of_orders": [{"order": "the ground state's order (spins opposed in none of the Co–Co pairs at 4.07 Å and all at 5.99 Å)", "energy_meV_per_magnetic_atom": -2.4}, {"order": "spins opposed in none of the Co–Co pairs at 4.07 Å and half at 5.99 Å", "energy_meV_per_magnetic_atom": -0.9}, {"order": "parallel spins", "energy_meV_per_magnetic_atom": 0}, {"order": "spins opposed in half of the Co–Co pairs at 4.07 Å and half at 5.99 Å", "energy_meV_per_magnetic_atom": 0.3}]}, "ground_state": {"method": "r²SCAN", "program": "dft", "energy_above_hull_meV_per_atom": 136}, "notes_on_the_results": {"notes": ["By their coarse meshes of k-points, the list's energies can be several meV off.", "The magnetic order is undecided, since the lowest states are too close to rank with confidence. One of them has a net moment of 0.5 μB per formula unit, and the values are for another. Spins are parallel out to 5.18 Å, and opposed in all of the Co–Co pairs at 5.99 Å and in none at 6.41 Å. The spins form (100) layers 2.5 to 2.9 Å apart, two up and two down.", "This is the lowest state found from ten collinear starts. The list's distances and energies, per Co, are from rougher runs with fewer k-points, on the structure relaxed from parallel spins. With the full k-points, and relaxed only where that promised a gain, this state lies 2.1 meV per Co below parallel spins. Relaxing this order promised next to no gain, so its structure is the one to which the parallel start relaxed. The list leaves out further states, from +1.2 up."]}}